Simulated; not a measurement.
{"formula": "CsK2VF6", "space_group": "P2_1/c", "property": "relaxed structure and formation energy", "method": {"name": "r²SCAN+U (U = 1 eV on V)", "program": "dft", "known_error": "On oxides and halides with a U in our tests, it missed measured formation enthalpies by 0.03 eV per atom and volumes by 1% on average. Its competing phases and elements may have used any of our builds. Put on one zero, their energies agreed within 0.13 meV per atom in nine of ten, but about one magnetic run in fifty ended in another state."}, "notes": ["A learned potential took the relaxation's first steps, and DFT finished it. No distortion of lower symmetry was looked for, except any that an order of spins or orbitals brings, so the crystal may be unstable against one.", "The hull is built from a list of measured and predicted phases of these elements, in the same method. Most of those were relaxed by a learned potential and then loosely by DFT, which in a few left the potential's cell as it was.", "The energies of the metals with a U, and of O₂, F₂ and Cl₂, each have a shift that is fitted to measured formation enthalpies.", "In our tests on fluorides of Cr and Co, the method favoured the metal's higher valence by about 0.2 eV per metal atom, which bears on the energy above the hull.", "A label such as F1 counts that element's sites, in the structure's order.", "The formation energy is relative to bcc Cs, bcc K, V's fitted energy and F₂'s fitted energy.", "In our tests on five chlorides and bromides, the gap in r²SCAN with a U was up to 1.5 eV too narrow. We have tested no fluoride, whose gap may be several eV too narrow.", "r²SCAN+U can choose the wrong magnetic order, or give one to a crystal that really has none."], "caution": "Some of these results are doubtful; see the notes after them.", "structure": {"cell": {"a": 6.198, "b": 6.779, "c": 10.615, "beta": 124.31}, "sites": [["Cs", "2a", 0, 0, 0], ["K", "4e", 0.218, 0.0279, 0.7274], ["V", "2d", 0.5, 0, 0.5], ["F", "4e", 0.2159, 0.1479, 0.4823], ["F", "4e", 0.2467, 0.7101, 0.8784], ["F", "4e", 0.4355, 0.1245, 0.3155]], "relaxed_in": "r²SCAN+U (U = 1 eV on V)", "before_relaxation": {"source": "a calculated one from the Alexandria database", "space_group": "P2_1/c", "cell": {"a": 6.291, "b": 6.832, "c": 10.956, "beta": 124}, "sites": [["Cs", "2a", 0, 0, 0], ["K", "4e", 0.2196, 0.0286, 0.726], ["V", "2d", 0.5, 0, 0.5], ["F", "4e", 0.2101, 0.1459, 0.4805], ["F", "4e", 0.2582, 0.7226, 0.8914], ["F", "4e", 0.4226, 0.1147, 0.3119]]}}, "values": {"formation_energy_eV_per_atom": -3.138, "energy_above_hull_meV_per_atom": 46, "band_gap_eV": 1.9, "gap_is_direct": false, "least_direct_gap_eV": 1.92, "density_g_per_cm3": 3.39, "volume_Å3_per_atom": 18.42, "magnetic_order": "ferromagnetic", "kind_of_order_is_decided_in_this_method": false, "net_moment_μB_per_formula_unit": 2.0, "dimensions_of_bonding": 3, "is_polar": false, "nearest_neighbours_Å": {"V–F": 1.94, "K–F": 2.61, "Cs–F": 2.79}, "neighbours": {"Cs": "6 F (2 at 2.79, 2 at 3.00 and 2 at 3.18 Å) [2 more F at 3.68 Å]", "K": "6 F at 2.61 to 2.73 Å [1 more F at 3.49 Å]", "V": "6 F (2 at 1.94, 2 at 1.96 and 2 at 1.97 Å) [VF₆ octahedron]", "F1": "1 V at 1.94 Å, 2 K at 2.62 and 2.72 Å and 1 Cs at 2.79 Å", "F2": "1 V at 1.97 Å, 2 K at 2.63 and 2.73 Å and 1 Cs at 3.18 Å", "F3": "1 V at 1.96 Å, 2 K at 2.61 and 2.64 Å and 1 Cs at 3.00 Å"}, "shortest_distances_of_other_pairs_Å": {"K–V": 3.68, "Cs–K": 3.77}, "lowest_mixture_of_other_formulas": [{"formula": "K3VF6", "space_group": "P2_1/c", "share_of_atoms": 0.5, "formation_energy_eV_per_atom": -3.169, "structure_is_by_analogy": true}, {"formula": "Cs2KVF6", "space_group": "Fm-3m", "share_of_atoms": 0.5, "formation_energy_eV_per_atom": -3.199, "structure_is_from": "the Materials Project"}], "energy_above_that_mixture_meV_per_atom": 46}, "notes_on_the_results": {"notes": ["The lowest orders that were compared lie within 1 meV per magnetic atom of each other, so in this method the crystal would order only below about 10 K, if at all, unless other pairs of spins couple more strongly.", "Another structure of this formula, one from the Materials Project in space group Fm-3m, lies 110 meV per atom above the crystal.", "The magnetic order is undecided, since the lowest states are too close to rank with confidence.", "Occupations of the d shells' natural orbitals, out of 1 for each spin, with U = 1 eV on V: V, majority 0.99 × 2, 0.20 × 2, 0.11 and minority 0.18 × 2, 0.09, 0.07 × 2.", "The electrons with a U may settle in several states, and this is the lowest that a search found in this cell.", "The band gap is indirect, from the zone-boundary point k = (0.5, 0, 0) to the zone-boundary point k = (0.5, 0.5, −0.5). Both edges of the gap belong to the majority spin. The least direct gap within one spin lies at the zone-boundary point k = (0.5, 0, 0). Here k is in the reciprocal axes of the conventional cell."]}, "run_times": {"relaxation_and_ground_state": ["The learned potential PET-OMat, first guess at the structure, which DFT may not use (20 atoms): 7 s on 4 vCPUs (AMD EPYC).", "r²SCAN+U single point, 9 runs (20 atoms): from 17 s (24 k-points, light settings) to 47 s (24 k-points, spin-polarised) on 4 vCPUs (Intel Xeon), summing to 4.9 min.", "r²SCAN+U single point, 11 runs (spin-polarised): from 12 s (40 atoms, 12 k-points, light settings) to 71 s (40 atoms, 60 k-points) on 16 vCPUs, summing to 5.7 min.", "r²SCAN+U search for the lowest filling of the orbitals, 2 runs (20 atoms, 8 k-points, spin-polarised, light settings): 32 s to 6.6 min each on 4 vCPUs (Intel Xeon).", "r²SCAN+U relaxation (20 atoms, 24 k-points, spin-polarised, 6 steps): 25 s on 16 vCPUs (Intel Xeon).", "r²SCAN+U single point with band energies, 2 runs (20 atoms, 120 k-points, spin-polarised): 62 s (bands at 85 k-points) and 64 s (bands at 38 k-points) on 16 vCPUs (Intel Xeon).", "Together these used 3.0 vCPU-hours."]}}